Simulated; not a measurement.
{"formula": "HfZrRh2Sb2", "space_group": "R3m", "property": "spin–orbit splittings at the band edges", "method": {"name": "r²SCAN with spin–orbit coupling", "program": "dft", "known_error": "In our tests on 11 semiconductors with no atom heavier than tellurium, r²SCAN's split-off energies were typically 5% under the measured ones (in Carrier and Wei, arXiv:cond-mat/0403409), while its gaps are usually too narrow, and its spin splittings have had only one test against measurement (Sakano et al., arXiv:1205.3005)."}, "notes": ["The bands, and so the gap, were made self-consistent with spin–orbit coupling, with no atom moved.", "Coordinates of k are in the reciprocal axes of the conventional cell.", "The remaining notes are on the crystal's structure and ground state.", "The gap in r²SCAN is typically 20 to 30% too narrow, by our tests."], "structure": {"cell": {"a": 4.441, "c": 21.761}, "sites": [["Hf", "3a", 0, 0, 0], ["Zr", "3a", 0, 0, 0.4999], ["Rh", "3a", 0, 0, 0.1245], ["Rh", "3a", 0, 0, 0.6254], ["Sb", "3a", 0, 0, 0.2504], ["Sb", "3a", 0, 0, 0.7496]], "relaxed_in": "r²SCAN", "starting_structure": "a calculated one from the Alexandria database"}, "values": {"r²SCAN_gap_without_the_coupling_eV": 1.26, "r²SCAN_gap_with_the_coupling_eV": 1.22, "valence_top_at": "near k = (0, 0.01, 0.01)", "conduction_bottom_at": "near k = (0, 0.49, 0.98)", "valence_split_off_energy_eV": 0.11, "valence_spin_splitting_meV": 7, "conduction_spin_splitting_meV": 3, "conduction_spin_splitting_coefficient_α_eV_Å": 0.13}, "ground_state": {"method": "r²SCAN", "program": "dft", "energy_above_hull_meV_per_atom": 0, "magnetic_order": "none"}, "notes_on_the_results": {"notes": ["Without the coupling, the valence edge at Γ has three levels within 3.7 meV. With it, the second pair of levels there lies 1.7 meV lower than the first, and the third 113 meV lower. That fits one threefold level which the crystal field has split, with a split-off energy of 112 meV, though the levels' orbitals weren't examined.", "Without the coupling, the conduction edge isn't a threefold level that lies clear of the other bands, so it gets no split-off energy.", "Spins at the valence edge: the band's two branches lie 6.7 meV apart. The edge lies 0.023 Å⁻¹ from Γ, where time reversal makes them meet, and under 1 meV higher than the band there. At Γ the level is fourfold, or nearly, so no one linear coefficient describes it. In the directions that were tried, a step of 0.004 Å⁻¹ parts the two levels nearest the gap as an α of up to 0.12 eV Å would, which doesn't count.", "Spins at the conduction edge: the band's two branches lie 3.1 meV apart. The edge lies 0.013 Å⁻¹ from the zone-boundary point k = (0, 0.5, 1), where time reversal makes them meet, and under 1 meV lower than the band there. Near that point they part by 2αk, with a linear coefficient α of 0.13 eV Å roughly across [1 3 −1] and next to nothing along it. The spins turn the opposite way to k as k goes round the point, in Dresselhaus's pattern. Their component along any one axis makes up at most 50% of their squared length, with each direction of k weighted by its splitting squared. The points that are equivalent to it, or nearly, have other axes, and over them all the share is 34%. Rashba's pattern makes up 0% of the spins' squared length, with the same weights."]}, "run_times": {"this_property": ["r²SCAN+SOC single point with band energies (6 atoms, 108 k-points, with a search for the band edges over many further k-points): 15 s on 16 vCPUs (AMD EPYC)."]}}